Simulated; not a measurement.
{"step": "CF3C(O)2CC(CF3)O* → CF3C(O)CC(CF3)O* + O*", "face": "Ir(100)", "about": "Part of a network of reactions for the thermal atomic layer deposition of Ir on itself. The slab was cut from the crystal at rev-vdW-DF2's lattice (a = 3.859 Å), and is 7.7 Å thick, with its lowest 60% of atoms held. In rev-vdW-DF2 its surface energy is 22% above that of the lowest face that was tried, (111). In rev-vdW-DF2's tests of this slab with Cl, CO and an adatom, a finer k-mesh than the energies' moved an energy of adsorption by up to 0.009 eV (0.5%), a wider cell (where the site was the same) by 0.02 eV (0.9%), and more held layers by 0.06 eV (3.3%), where the percentages are of those energies' mean size. This face is as it was cut. A real clean Ir(100) takes on a denser, nearly hexagonal top layer, which many adsorbates undo, and which wasn't calculated.", "method": "Plane-wave PAW DFT in our DFT code. rev-vdW-DF2 made the structures and vibrations, from starts that learned potentials proposed, and r²SCAN+rVV10, optB88-vdW and RPBE are single points on those structures. optB88-vdW is close kin to rev-vdW-DF2, so their agreement shows little, and RPBE has no dispersion, so it binds large fragments too weakly. A star marks what is adsorbed. Each fragment is alone in its cell on a clean face, where a film that grows is crowded and rough. Energies are electronic, with no zero-point energy unless they say so. The slab is Ir125, with its lowest 75 atoms held, in a cell of 1.86 nm² by 25 Å, with a dipole correction. Its k-mesh is 2×2 shifted for structures and 3×3 shifted for energies, which are extrapolated from a Gaussian smearing of 0.2 eV. Each energy had a search for lower electronic states. rev-vdW-DF2's also tested for a magnet, and the other methods have spin only where it found one. Wavenumbers are with the slab held still, so by the reduced mass the stretch of a bond to one of its atoms is too low, by up to about half where that atom is much the lighter. Reactants and products are each at their lowest found, and apart, from runs that aren't among those timed here. Atoms count as bonded within 1.22 times the sum of their covalent radii plus 0.1 Å, and hollows of different stacking aren't told apart.", "search": "The learned potential PET-MAD began 18 scans and 40 guesses with the bonds half made, and refined the lowest, which it also tried at 24 other places. Another learned potential climbed from 32 copies of the lowest tops. DFT tried 2 of the lowest paths, and a lower one may exist. Moves between sites and conformers are taken to be faster than the step. One calculator jumped between all these structures, which is the likely cause of any warning on its trajectory's energy.", "known_errors": ["Against 15 barriers of small molecules on Ru, Rh, Ir and NiAl, derived from measurements (three are those of functionals that match molecular beams, one of them RPBE), the mean absolute error was 0.41 eV (46% of the mean size) in rev-vdW-DF2, 0.50 (55%) in r²SCAN+rVV10, 0.35 (39%) in optB88-vdW and 0.16 (18%) in RPBE. On average rev-vdW-DF2 put the 7 from the gas 0.56 eV (77%) too low, the 5 splittings on the surface 0.29 eV (31%) too low and the 3 recombinations 0.28 eV (22%) too high. In rev-vdW-DF2, 29 differences between them of over 0.2 eV (0.87 on average) were 58% off, and 86% had the right sign. So rev-vdW-DF2 missed our pass mark (0.2 eV and 25%, with differences under 50% off and 85% right in sign). RPBE met it. Trends between faces are barely tested. No measured case had a halogen, a precursor or a large ligand, or was on Mo or a silicide.", "A random 162 steps were searched again on PET-MAD alone, about three times as hard and from another seed. In rev-vdW-DF2 its top was over 0.1 eV lower (about 14% of a typical barrier) in 24, and that much higher in 11. Only 10 of the lower ones were converged saddles that lead to the products, and those were at most 0.5 eV lower.", "As a test of the program alone, VASP made r²SCAN+rVV10 single points on the same structures for 1099 steps of smaller fragments without spin. Its barriers differed from our DFT code's by a mean 0.004 eV (0.6% of their mean size), and by at most 0.03."], "outcome": "The top is a saddle that was converged on DFT's forces, with a negative curvature along its mode. DFT relaxations from its two sides gave the structures before and after it. Those could stop at 0.05 eV/Å, so either may be a shelf and no true minimum.", "top_above_the_reactants_eV": {"rev-vdW-DF2": 0.26, "r²SCAN+rVV10": 0.32, "optB88-vdW": 0.21, "RPBE": 0.21, "range": "0.11 eV, 44% of their mean size (0.11 eV without RPBE)"}, "reaction_energy_eV": {"rev-vdW-DF2": -0.58, "r²SCAN+rVV10": -0.61, "optB88-vdW": -0.57, "RPBE": -0.59, "range": "0.04 eV, 7% of their mean size (0.04 eV without RPBE)", "signs": "agree"}, "rates": {"about": "By transition-state theory, at kT/h over the highest in free energy of the top and the two sides, with no tunnelling, diffusion or count of equivalent paths. Where two fragments meet, a constant is per site, and is to be multiplied by both coverages. The adsorbate's atoms vibrate harmonically on a rigid slab, with imaginary modes and those under 50 cm⁻¹ raised to that, which understates the entropy of what is loosely bound.", "°C": [200, 300, 400], "forward": {"rev-vdW-DF2_zero_point_change_to_the_top_eV": -0.04, "rev-vdW-DF2_prefactor_over_the_top_at_300_°C_per_s": "2.4e+13", "log10_rate_constant_per_s": {"rev-vdW-DF2": [11.0, 11.4, 11.8], "r²SCAN+rVV10": [10.3, 10.9, 11.3], "optB88-vdW": [11.4, 11.8, 12.1], "RPBE": [11.5, 11.9, 12.2], "range": [1.2, 1.0, 0.9], "range_without_RPBE": [1.1, 0.9, 0.8]}}, "backward": {"rev-vdW-DF2_zero_point_change_to_the_top_eV": 0.0, "rev-vdW-DF2_prefactor_over_the_top_at_300_°C_per_s": "2.7e+12", "log10_rate_constant_per_s": {"rev-vdW-DF2": [3.5, 5.1, 6.2], "r²SCAN+rVV10": [2.5, 4.3, 5.5], "optB88-vdW": [4.0, 5.5, 6.5], "RPBE": [4.0, 5.4, 6.5], "range": [1.5, 1.2, 1.0], "range_without_RPBE": [1.5, 1.2, 1.0]}}}, "in_rev-vdW-DF2": {"apart": {"CF3C(O)2CC(CF3)O*": "O to 2 Ir (×2); C to 1 Ir; C to 2 Ir; O to 1 Ir", "O*": "O to 2 Ir", "CF3C(O)CC(CF3)O*": "O to 2 Ir (×2); C to 1 Ir (×2); C to 2 Ir"}, "along_the_path": {"before": {"eV_against_the_top_on_the_structures_mesh": -0.26, "parting_C4–O6_Å": 1.53, "bonded": "O to 2 Ir (×2); C to 1 Ir; C to 2 Ir; O to 1 Ir"}, "top": {"eV_against_the_top_on_the_structures_mesh": 0.0, "parting_C4–O6_Å": 2.51, "bonded": "O to 2 Ir (×2); C to 1 Ir; C to 2 Ir; O to 1 Ir"}, "after": {"eV_against_the_top_on_the_structures_mesh": -0.42, "parting_C4–O6_Å": 3.37, "bonded": "O to 2 Ir (×2); C to 1 Ir; C to 2 Ir; O to 1 Ir"}}, "at_the_top": {"bonds_to_the_slab_Å": {"O1–Ir(s)": [2.11, 2.21], "C2–Ir(s)": [2.32], "C3–Ir(s)": [2.08, 2.09], "O5–Ir(s)": [2.16], "O6–Ir(s)": [1.93, 2.05]}, "own_bonds_Å": {"O1–C2": 1.37, "C2–C3": 1.44, "C3–C4": 1.47, "C4–O5": 1.25, "C4–C7": 1.55, "C7–F8": 1.35, "C7–F9": 1.35, "C7–F10": 1.34, "C2–C11": 1.54, "C11–F12": 1.35, "C11–F13": 1.35, "C11–F14": 1.35}, "bader_charge_e": -1.68, "bader_charges_e": {"O1": -0.96, "C2": 0.5, "C3": -0.21, "C4": 0.9, "O5": -1.04, "O6": -0.76, "C7": 1.81, "F8": -0.61, "F9": -0.62, "F10": -0.61, "C11": 1.79, "F12": -0.61, "F13": -0.63, "F14": -0.63}, "work_function_eV": {"clean": 5.81, "with_it": 5.93}, "d_band_centre_of_the_bonded_atoms_when_clean_eV": -2.03, "largest_move_of_a_slab_atom_Å": 0.23, "wavenumbers_cm-1": "81i 48 54 59 65 74 102 148 157 166 171 202 244 275 334 369 377 413 448 453 482 493 522 528 563 579 602 657 693 702 765 821 1030 1042 1083 1088 1120 1147 1174 1215 1324 1461", "structure_Å": "O1 0.00 0.00 1.62; C2 -1.22 -0.55 1.93; C3 -2.47 0.08 1.62; C4 -3.68 0.01 2.45; O5 -4.75 -0.52 2.09; O6 -4.02 2.24 1.34; C7 -3.73 0.68 3.85; F8 -3.70 -0.26 4.82; F9 -2.68 1.50 4.02; F10 -4.86 1.39 3.99; C11 -1.07 -1.50 3.13; F12 -0.83 -0.78 4.25; F13 -0.06 -2.37 2.99; F14 -2.21 -2.21 3.33; Ir(s) 0.35 -1.34 0.03; Ir(s) 0.26 1.56 0.07; Ir(s) -2.40 -1.32 0.09; Ir(s) -2.45 1.60 0.20; Ir(s) -5.17 -1.25 0.09; Ir(s) -5.27 1.59 0.02"}}, "notes": ["Whatever has over nine atoms other than H is in a wider cell than the rest. Each energy is taken against its own cell's clean slab."], "run_times": ["a search for a fragment's poses with the learned potential PET-MAD (139 atoms): 1,340 s on 16 vCPUs (AMD EPYC).", "a search for a step's saddles with the learned potential PET-MAD (139 atoms): 1,552 s on 16 vCPUs (Intel Xeon).", "rev-vdW-DF2 search for a saddle and its ends in our DFT code, with the learned potential PET-MAD choosing the steps (139 atoms): 2,164 s on 16 vCPUs (AMD EPYC).", "rev-vdW-DF2 relaxation of a slab in our DFT code (125 atoms): 186 s on 16 vCPUs (Intel Xeon).", "a run of our DFT code that needed more memory, 2 runs (125 to 139 atoms): 289 to 450 s each on 16 vCPUs (AMD EPYC, Intel Xeon).", "rev-vdW-DF2 single point on a slab in our DFT code, with a search for lower electronic states, 2 runs (125 to 139 atoms): 763 to 863 s each on 32 vCPUs (Intel Xeon).", "r²SCAN+rVV10 single point on a slab in our DFT code, with a search for lower electronic states, 2 runs (125 to 139 atoms): 405 to 844 s each on 16 vCPUs (AMD EPYC, Intel Xeon).", "optB88-vdW single point on a slab in our DFT code, with a search for lower electronic states, 2 runs (125 to 139 atoms): 155 to 260 s each on 16 vCPUs (AMD EPYC).", "RPBE single point on a slab in our DFT code, with a search for lower electronic states, 2 runs (125 to 139 atoms): 156 to 231 s each on 16 vCPUs (AMD EPYC, Intel Xeon).", "rev-vdW-DF2 single point on a slab in our DFT code, with a search for lower electronic states (125 atoms): 291 s on 16 vCPUs (Intel Xeon).", "searches for saddles and their ends with a learned potential, and not DFT (139 atoms): 26 s on one shared H100.", "rev-vdW-DF2 force constants of an adsorbate by finite differences in our DFT code, 3 runs (139 atoms): 1,208 to 1,802 s each on 16 vCPUs (AMD EPYC)."]}